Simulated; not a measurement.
{"formula": "LaMgZnGe2", "space_group": "I-4m2", "property": "optical response and colour of a metal", "method": {"name": "r²SCAN", "program": "dft", "known_error": "In our tests on 21 metals, its reflectance near 633 nm missed the measured one by 4 percentage points in the median, but by 19 to 28 in copper, TiN and AuAl₂, and in an earlier test by 38 in VN."}, "notes": ["The spectrum is that of independent particles, without local fields or spin–orbit coupling. The free electrons' damping isn't calculated, but taken as 0.1 eV. The transitions between bands are smeared by 0.1 eV, and their lifetimes, which would smooth peaks and dips, are left out.", "A reflectance is a flat surface's at normal incidence, and the colour is that of its mirror reflection in daylight. They and ε are means over polarisations. The film is free-standing and has that mean ε, and the sunlight is AM1.5G. The sphere is far smaller than the wavelength, and a value for a range is a mean over photon energy. The dip is the lowest clear local minimum from 390 to 750 nm, and its place is only rough.", "r²SCAN misplaces the f levels of La, so the transitions from or to them are unreliable.", "The lowest plasmon is taken as the first energy at which ε₁ rises through zero with an ε₂ under 2, or under 5 if that zero is sharp. The strongest peak of energy loss can lie far higher. Over 8 eV ε₁ often grazes zero, so the plasmon can be many eV wide, and another zero could have counted. Its energy hasn't been tested against measurement."], "structure": {"cell": {"a": 4.266, "c": 11.551}, "sites": [["La", "2a", 0, 0, 0], ["Mg", "2c", 0, 0.5, 0.25], ["Zn", "2d", 0, 0.5, 0.75], ["Ge", "4e", 0, 0, 0.3875]], "relaxed_in": "r²SCAN", "starting_structure": "a calculated one from the Alexandria database"}, "values": {"unscreened_plasma_energy_of_free_electrons_eV": 4.75, "least_unscreened_plasma_energy_over_polarisations_eV": 3.47, "polarisation_of_plasmon_and_onset": "along c", "lowest_plasmon_eV": 13.86, "interband_onset_eV": null, "reflectance_percent": {"450 nm": 50, "550 nm": 55, "633 nm": 57, "650 nm": 57}, "permittivity_at_633_nm": {"ε1": 4.3, "ε2": 24}, "dip_in_reflectance": {"wavelength_nm": 440, "reflectance_percent": 49}, "interband_ε2": {"0.5 eV": 29, "0.75 eV": 23, "1 eV": 22, "1.25 eV": 19, "1.5 eV": 17, "2 eV": 24, "3 eV": 16, "5 eV": 9.5}, "colour_CIELAB": {"L*": 79, "a*": 0, "b*": 5, "C*": 5}, "sunlight_absorbed_by_an_opaque_piece_percent": 44, "daylight_through_a_10_nm_film_percent": 21, "width_of_hyperbolic_range_eV": 0.0, "absorption_of_a_small_sphere_in_water_um2_per_um3": {"400 to 700 nm": 13, "700 to 1350 nm": 4.6}, "mean_interband_ε2_from_800_to_2500_nm": 21}, "ground_state": {"method": "r²SCAN", "program": "dft", "energy_above_hull_meV_per_atom": 26, "magnetic_order": "none"}, "notes_on_the_results": {"notes": ["The free electrons' plasma energy is 4.75 eV (3.5 across c and 6.6 along c). The plasmon is given for light polarised along c, where the crystal conducts best. With the transitions between bands, the lowest plasmon lies at 13.86 eV, where that polarisation's ε₁ rises through zero and ε₂, with the free electrons' part, is 0.30.", "Up to 8 eV, the mean ε₂ of the transitions between bands has a local peak of 24 at 2.0 eV. For light polarised along c, the ε₂ of the transitions between bands is already over 1 at 0.3 eV, the lowest energy that is looked at, so no onset is given. A clear window, in which it stays under 1 just above the plasmon, is looked for only where the plasmon lies under 5 eV.", "At 633 nm, by axis, ε is 11 + 27i across c and −9.2 + 20i along c. Depending on the polarisation, it reflects 54% across c and 64% along c, a contrast of 10 points.", "The absorption of a small sphere of it in water has no strong, clear peak between 0.5 and 5 eV, but rises to 56 μm² per μm³ by 5 eV. The sphere's plasmon needs ε₁ near −3.5 and a small ε₂.", "From 0.77 eV to 3.25 eV, ε₁ is negative for one polarisation and positive for another, and that is the widest of several such stretches. But to count as hyperbolic it has to be larger in size than ε₂ in both, and no such range is 0.05 eV wide. Within that stretch it comes nearest at 1.52 eV, where ε is 16 + 13i across c and −18 + 25i along c."]}, "run_times": {"this_property": ["r²SCAN single point with independent-particle optics (5 atoms, 576 k-points, 43 empty bands, k·p interpolation between the k-points): 3.3 min on 4 vCPUs (AMD EPYC)."]}}